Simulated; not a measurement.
{"formula": "Sr6YFe(BO3)6", "space_group": "R-3", "property": "magnetic ground state among collinear orders", "method": {"name": "r²SCAN+U (U = 2.5 eV on Fe)", "program": "dft", "known_error": "On oxides and halides with a U in our tests, it told rightly whether a magnet has a net moment or is an antiferromagnet in 158 of 184, missed measured ordered moments by 0.3 μB on average, and gave an order to 10 of 11 that really have none."}, "notes": ["The moments are spins alone, and a site's is that within a sphere whose radius is about 0.4 of its atom's shortest bond.", "A label such as O3 counts that element's sites, in the structure's order.", "In our tests on oxides, the gap in r²SCAN with a U missed measured ones by 0.5 eV on average, and was about as often too wide as too narrow."], "caution": "Some of these results are doubtful; see the notes after them.", "structure": {"cell": {"a": 12.202, "c": 9.182}, "sites": [["Sr", "18f", 0.043, 0.4714, 0.3062], ["Y", "3a", 0, 0, 0], ["Fe", "3b", 0, 0, 0.5], ["B", "18f", 0.0574, 0.1939, 0.2403], ["O", "18f", 0.0055, 0.263, 0.1904], ["O", "18f", 0.0341, 0.872, 0.1496], ["O", "18f", 0.0461, 0.1596, 0.386]], "relaxed_in": "r²SCAN+U (U = 2.5 eV on Fe)", "starting_structure": "a calculated one from the Materials Cloud three-dimensional crystals database, as copied in the data set Massive Atomic Diversity"}, "values": {"magnetic_order": "ferromagnetic", "kind_of_order_is_decided_in_this_method": false, "net_moment_μB_per_formula_unit": 5.0, "magnetisation_T": 0.15, "site_moments_μB": {"Fe": 4.05, "O3": 0.07}, "list_of_orders": [{"order": "spins opposed in all of the Fe–Fe pairs at 7.68 Å", "energy_meV_per_magnetic_atom": -0.1}, {"order": "spins opposed in 2/3 of the Fe–Fe pairs at 7.68 Å", "energy_meV_per_magnetic_atom": 0.0}, {"order": "parallel spins", "energy_meV_per_magnetic_atom": 0}, {"order": "spins opposed in 1/3 of the Fe–Fe pairs at 7.68 Å", "energy_meV_per_magnetic_atom": 0.0}]}, "ground_state": {"method": "r²SCAN+U", "program": "dft", "energy_above_hull_meV_per_atom": 0}, "notes_on_the_results": {"notes": ["By their coarse meshes of k-points, the list's energies can be several meV off.", "The magnetic order is undecided, since the lowest states are too close to rank with confidence. One of them has opposed spins and no net moment, and the values are for another. The spins lie 7.7 Å or more apart and hardly couple, so they would be paramagnetic at all but the lowest temperatures.", "No state is clearly lower than this one, of those found from five collinear starts. The list's distances and energies, per Fe, are from rougher runs with fewer k-points, on the structure relaxed from parallel spins. With the full k-points, and relaxed only where that promised a gain, the best other state lies 0.1 meV per Fe lower. That is so slight that parallel spins are shown by convention. The list leaves out the state without moments, which lies at +2948."]}}